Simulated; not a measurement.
{"property": "adsorption energy", "adsorbate": "HfCp2Cl2", "adsorbate_name": "dichlorobis(cyclopentadienyl)hafnium", "adsorbate_formula": "C10H10Cl2Hf", "surface": "TiN(111), with a full layer of O in the places of the next N, and H on one O in three", "series": ["Adsorption of compounds of Hf on TiN(111), with a full layer of O in the places of the next N, and H on one O in three, changing the ligands", "Adsorption of HfCp2Cl2 on the metals, nitrides and oxides that meet in selective deposition, changing the surface", "Adsorption of HfCp2Cl2 on TiN(111), changing how the surface is ended"], "definition": "The energy of the slab with one adsorbate, less those of the relaxed clean slab and the free adsorbate, so that a negative one means binding. It has no zero-point, thermal or spin–orbit term.", "method": "Plane-wave PAW DFT, with a dipole correction and Gaussian smearing of 0.2 eV, extrapolated to none. r²SCAN+rVV10 relaxed the slabs at a cutoff of 570 eV with a shifted 2×2 mesh, and their energies are single points with a shifted 3×3 mesh. rev-vdW-DF2 and vdW-DF2 each relaxed the lowest structure and its references again, with no search of its own (so a looser form may be lower in it) and with the slab scaled to its own lattice, at 510 eV (570 for vdW-DF2). The free adsorbate is in a box, at Γ with 0.01 eV of smearing, relaxed from a conformer that the learned potential OrbMol chose. The DFT code's cutoffs are the middle of a smooth edge, and its single points have its search for lower electronic states. The slab's runs have no spin.", "slab": "The slab was cut from the bulk crystal, with 7 atomic layers, of which 4 are Ti. The lowest 3 are held at the bulk's places. A held layer of O covers its back. Its cell has 48 Ti, 36 N, 24 O and 4 H, and one adsorbate on one side, which is 1.08 per nm².", "search": "The learned potential PET-MAD with D3 and another learned potential proposed poses from 240 starts and 48 further moves. DFT took a few steps in 14 trials, and went on to relax 5. The search was for the whole molecule, and didn't look for its reactions, whose products may lie much lower. A further search with PET-MAD, from 80 more starts, let the molecule's ligands slip on its metal, and DFT's trials include its best whole poses. Starts were put in contact, so a barrier may lie between the gas and a structure here.", "known_errors": "This sort of face wasn't checked against measurements. On others r²SCAN+rVV10 mostly bound small adsorbates too strongly, with mean errors of 23% for atoms, radicals and CO on bare metals, 31% for other molecules there and 41% on bare conducting compounds. Against the RPA on its own structures, on Cu, Ru, Mo and TiN, r²SCAN+rVV10 bound molecules more strongly by 0.42 eV on average (44%, in 38 cases), and atoms and radicals by 0.45 eV (12%, in 17). rev-vdW-DF2 did so by 21% and 13%. In 70 random cases, two searches that were at least as thorough as this one differed by over 0.05 eV in five (by up to 1.2 eV, or about 50%), and in a sixth only one of them found a minimum with the molecule whole. So a lower structure is missed in a few per cent or more. In 25 cases, 1.3 to 2 times the area moved the energy by 0.02 eV on average (1%), and 0.19 at most. On ten metallic faces two more held layers moved CO's and O's energies by 0.06 eV on average (2%), and by 0.13 at most.", "notes": ["The full, ordered layer is an idealised ending."], "adsorption_energy_eV": {"r²SCAN+rVV10": -1.08, "rev-vdW-DF2": -0.94, "vdW-DF2": -0.92}, "agreement": "The 3 functionals agree on the sign. They span 0.16 eV, or 15% of r²SCAN+rVV10's value.", "log10_of_the_desorption_rate_per_s": {"about": "Only an estimate, which takes the binding energy for the barrier. Its prefactor of 1e16 per second is assumed, and could be off by two or three powers of ten. Each 0.1 eV of error in the energy is about another, and r²SCAN+rVV10 mostly binds too strongly, so the true rate is probably higher, and may lie outside the range. A reaction may come first.", "150 °C": {"r²SCAN+rVV10": 3, "range_over_the_functionals": [3, 5]}, "300 °C": {"r²SCAN+rVV10": 7, "range_over_the_functionals": [7, 8]}}, "in_r²SCAN+rVV10": {"geometry": {"about": "A bond here is a distance within 0.4 Å of the sum of two covalent radii, or 0.3 Å with H.", "binding": "No atom of it is within bonding distance of the surface. It accepts 1 hydrogen bond.", "hydrogen_bonds_ang": [{"surface O–H···Cl": 2.18}], "height_of_its_lowest_C_over_the_outermost_O_ang": 2.79, "its_most_changed_bonds_free_and_adsorbed_ang": {"Hf–Cl": [[2.396, 2.433], [2.395, 2.391]], "Hf–C": [[2.507, 2.479], [2.526, 2.499], [2.485, 2.468], [2.506, 2.519]]}, "largest_move_in_the_slab_but_for_H_ang": {"O": 0.02}, "shortest_distance_to_its_periodic_images_ang": 4.66}, "parts_of_the_energy_eV": {"straining_the_slab": 0.03, "straining_the_adsorbate": 0.03, "between_its_periodic_images_without_the_slab": -0.04, "joining_the_two_in_those_shapes": -1.1}, "rVV10's_term_within_the_whole_eV": -0.6, "bader_charges_e": {"net_on_the_adsorbate's_atoms": 0.04, "at_its_closest_bonds_before_and_after": {"surface H (which had bonds to 1 O)": [0.61, 0.63], "adsorbate Cl (which had bonds to 1 Hf)": [-0.67, -0.67]}}, "dipole_of_the_free_adsorbate_debye": 4.33, "work_function_clean_and_covered_eV": [3.53, 3.91], "other_relaxed_structures": [{"binding": "No atom of it is within bonding distance of the surface, and it has no ordinary hydrogen bond.", "energy_from_the_same_zero_eV": -0.86}], "structure": {"about": "In Å, from the slab's nearest atom, with z along the outward normal.", "cell_ang": [[10.347, 0.0, 0.0], [-5.174, 8.961, 0.0], [0.0, 0.0, 31.0]], "adsorbate": ["Hf -2.62 -1.84 3.21", "C -0.72 -0.30 3.66", "C -0.26 -1.57 4.08", "C -0.18 -2.40 2.95", "C -0.58 -1.64 1.81", "C -0.89 -0.34 2.26", "H -0.88 0.56 4.30", "H -0.06 -1.86 5.10", "H 0.09 -3.44 2.94", "H -0.65 -2.03 0.81", "H -1.24 0.48 1.65", "C -4.65 -0.54 3.90", "C -3.88 0.28 3.05", "C -3.88 -0.30 1.76", "C -4.66 -1.48 1.82", "C -5.12 -1.63 3.14", "H -4.82 -0.38 4.96", "H -3.39 1.20 3.33", "H -3.37 0.08 0.89", "H -4.83 -2.17 1.00", "H -5.70 -2.46 3.52", "Cl -2.84 -4.03 2.16", "Cl -2.86 -2.59 5.46"], "nearest_atoms_of_the_slab": ["H 0.00 0.00 0.00", "O -0.12 -2.97 -1.07", "H -5.35 0.01 0.00", "H -2.72 -4.40 0.01", "O -5.29 -2.97 -1.07", "O -2.71 1.50 -1.05", "O -2.70 -1.48 -1.06", "O -5.31 0.02 -0.97", "O -0.10 0.02 -0.96", "O -2.71 -4.46 -0.96", "Ti -4.39 -1.54 -2.10", "Ti -1.81 -2.90 -2.09", "Ti 0.79 -1.54 -2.10", "Ti -1.92 0.02 -2.09", "Ti -4.39 1.58 -2.08", "O 2.47 -1.48 -1.07", "Ti -6.97 -2.90 -2.08", "Ti -4.50 -4.46 -2.08", "O -0.12 3.00 -1.07"]}}, "as_the_other_functionals_relaxed_it": {"rev-vdW-DF2": {"lattice_longer_by_percent": 0.1, "distance_from_its_H_to_O_ang": 2.19}, "vdW-DF2": {"lattice_longer_by_percent": 2.5, "distance_from_its_H_to_O_ang": 2.26}}, "orbital_levels_from_the_vacuum_eV": {"about": "An empty level within 1.2 eV of the vacuum is left out.", "r²SCAN+rVV10": {"free_adsorbate": {"highest_filled": -6.08, "lowest_empty": -2.2}}}, "runs_below": "They are those on the slab with its adsorbate, and any that ran out of memory. The references' had like inputs, and are left out with their warnings. The first steps were stopped after six on purpose, which the DFT code can call a failure.", "run_times": ["relaxations with a learned potential, and not DFT (135 atoms): 51 s on one shared H100.", "search for poses with the learned potential PET-MAD-S 1.6.0 and D3, 2 runs (135 atoms): 1,551 to 1,893 s each on 16 vCPUs (AMD EPYC).", "r²SCAN+rVV10 first steps from several poses in the DFT code, 4 runs (135 atoms): 781 to 1,528 s each on 8 vCPUs (AMD EPYC, Intel Xeon).", "r²SCAN+rVV10 relaxation, 6 runs (135 atoms): 109 to 2,062 s each on 8 vCPUs (AMD EPYC, Intel Xeon).", "run in the DFT code that needed more memory, 2 runs: 444 to 890 s each on 8 vCPUs (AMD EPYC).", "r²SCAN+rVV10 single point (135 atoms): 520 s on 16 vCPUs (AMD EPYC).", "r²SCAN+rVV10 single point, 3 runs (135 atoms): 687 to 825 s each on 8 vCPUs (AMD EPYC).", "rev-vdW-DF2 relaxation (135 atoms): 730 s on 8 vCPUs (AMD EPYC).", "rev-vdW-DF2 single point (135 atoms): 98 s on 8 vCPUs (AMD EPYC).", "vdW-DF2 relaxation (135 atoms): 1,301 s on 8 vCPUs (AMD EPYC).", "vdW-DF2 single point (135 atoms): 82 s on 16 vCPUs (AMD EPYC)."]}